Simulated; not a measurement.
{"material": "amorphous Al₂Ti₂O₇ on Ge", "family": "amorphous insulators on silicon, germanium and other cubic channels", "design": {"channel": "Ge", "host": "Ti", "guest": "Al", "share": 0.5, "nitrogen": 0}, "what": "one periodic stack of amorphous Al₂Ti₂O₇ and Ge(001), with two interfaces", "formula": "Al24Ti24Ge88O100", "method": "A stack is periodic, with two abrupt interfaces on Ge(001), and has no native oxide, interlayer, hydrogen or fixed charge. The insulator has just enough extra anions to take the electrons of the faces' cut bonds. The insulator was melted and quenched between the faces by the learned potential PET-MAD, with every mass set to 25 u, under restraints that keep the channel whole, its back bonds free of anions, the anions apart and the film unpolarised. Then r²SCAN relaxed it for up to about eight steps at one k-point, with the channel's inner planes held, and lined up the two sides by the potentials at their atoms. The insulator's edges are medians over 6 cells of the glass alone, which PET-MAD quenched and r²SCAN relaxed. They are from PBE0 with 1/ε∞ of exact exchange, in one snapshot of PET-MAD's zero-point and 300 K vibrations. The channel's edges are HSE06's at r²SCAN's lattice, with the valence edge raised as spin–orbit coupling raises r²SCAN's. The code is our DFT code, but for the channel's lattice and spin–orbit shift and the glass's ε∞, which are VASP's.", "check_against_measurements": {"summary": "This method failed its check, against internal photoemission from one group on 12 channels and photoemission from seven groups on silicon. Between channels, a change in the insulator's conduction edge over the channel's valence edge was 0.68 eV off (root mean square), where 0.5 was allowed and predicting no change gives 0.70. A change of insulator was 0.69 eV off for electrons, against 0.64, and 0.87 for holes, against 0.92. Without silica, both were about twice as far off as predicting no change. Against internal photoemission, the conduction edges of insulators other than silica lay 0.5 eV too low on silicon, on average, and 0.5 eV too high on germanium. Barriers for holes were 0.7 eV too high on average, and Al₂O₃'s and HfO₂'s on silicon 0.9 to 2.3 eV too high. Nine of the alloy channels weren't compared, SiGe among them. The channel's gap, which the barrier for electrons subtracts, is unchecked, as are the density, the permittivity and the bonds.", "properties": {}}, "caveats": ["The potential feels no long-range field, and it sets where the ions near the interface end up, and so the interface's dipole. Melting eight pairs again in r²SCAN moved their mean barriers by up to 0.7 eV, and the standard errors leave that out.", "A stack has a gap if r²SCAN gives it over 0.3 eV at its one k-point. The others are averaged in, and the mean is unsound if they are the majority.", "By our own rule, a cell is partly crystallised if its cations' strongest Bragg peak is over half a perfect crystal's. Glassy ones have 0.15 to 0.4 of it, and some lie between.", "The hybrid's gaps of these glasses can miss those of real films by about 2 eV either way. Silica's is 9.9 eV against a measured 8.9 (Afanas'ev and Stesmans, 2000)."], "against_photoemission": "This very pair wasn't compared. In the check's Al₂O₃ on Ge, the insulator's conduction edge over the channel's valence edge is 0.58 eV above one group's measured value, and the barrier for holes is 0.48 eV above what follows from that group's gap of the insulator. This design may miss by another amount.", "this_stack": {"electron_barrier_ev": 2.162, "hole_barrier_ev": 2.79, "r2scan_gap_at_one_k_point_ev": 0.401}, "mean_of_all_stacks": {"electron_barrier_ev": 1.716, "hole_barrier_ev": 3.236, "percent_with_a_gap": 100.0}, "partly_crystallised": false, "strongest_bragg_peak_of_the_cations": 0.256, "mean_atom_of_the_channel_faces": {"bonds_to_insulator_anions": 1.938, "bonds_to_insulator_cations": 0.062, "bonds_along_the_face": 0.0, "share_with_under_four_bonds": 0.062}, "largest_force_left_ev_angstrom": 0.038, "quench_ps": 14.1, "structure_from_learned_potential": {"lattice_angstrom": [[11.361, 0.0, 0.0], [0.0, 11.361, 0.0], [0.0, 0.0, 30.96]], "sites_fractional": [["Ge", 0.0363, 0.0165, 0.4546], ["Ge", 0.241, 0.244, 0.4475], ["Ge", 0.03, 0.525, 0.4543], ["Ge", 0.2399, 0.7354, 0.4525], ["Ge", 0.5164, 0.0071, 0.4754], ["Ge", 0.7376, 0.2183, 0.4618], ["Ge", 0.5367, 0.5234, 0.4628], ["Ge", 0.7459, 0.7442, 0.4564], ["Ge", 0.1239, 0.3803, 0.4067], ["Ge", 0.3965, 0.1206, 0.4159], ["Ge", 0.1348, 0.8752, 0.4075], ["Ge", 0.3889, 0.6214, 0.4139], ["Ge", 0.6279, 0.3681, 0.4168], ["Ge", 0.8778, 0.1171, 0.4134], ["Ge", 0.6233, 0.8874, 0.4165], ["Ge", 0.8808, 0.6282, 0.4116], ["Ge", 0.9952, 0.2497, 0.3666], ["Ge", 0.2615, 0.0072, 0.3671], ["Ge", 0.0008, 0.753, 0.3658], ["Ge", 0.2575, 0.5043, 0.3664], ["Ge", 0.5026, 0.2536, 0.3679], ["Ge", 0.7509, 0.9982, 0.3675], ["Ge", 0.5049, 0.7558, 0.3688], ["Ge", 0.7519, 0.4971, 0.3693], ["Ge", 0.125, 0.125, 0.3211], ["Ge", 0.375, 0.375, 0.3211], ["Ge", 0.125, 0.625, 0.3211], ["Ge", 0.375, 0.875, 0.3211], ["Ge", 0.625, 0.125, 0.3211], ["Ge", 0.875, 0.375, 0.3211], ["Ge", 0.625, 0.625, 0.3211], ["Ge", 0.875, 0.875, 0.3211], ["Ge", 0.0, 0.0, 0.2752], ["Ge", 0.25, 0.25, 0.2752], ["Ge", 0.0, 0.5, 0.2752], ["Ge", 0.25, 0.75, 0.2752], ["Ge", 0.5, 0.0, 0.2752], ["Ge", 0.75, 0.25, 0.2752], ["Ge", 0.5, 0.5, 0.2752], ["Ge", 0.75, 0.75, 0.2752], ["Ge", 0.125, 0.375, 0.2293], ["Ge", 0.375, 0.125, 0.2293], ["Ge", 0.125, 0.875, 0.2293], ["Ge", 0.375, 0.625, 0.2293], ["Ge", 0.625, 0.375, 0.2293], ["Ge", 0.875, 0.125, 0.2293], ["Ge", 0.625, 0.875, 0.2293], ["Ge", 0.875, 0.625, 0.2293], ["Ge", 0.0, 0.25, 0.1835], ["Ge", 0.25, 0.0, 0.1835], ["Ge", 0.0, 0.75, 0.1835], ["Ge", 0.25, 0.5, 0.1835], ["Ge", 0.5, 0.25, 0.1835], ["Ge", 0.75, 0.0, 0.1835], ["Ge", 0.5, 0.75, 0.1835], ["Ge", 0.75, 0.5, 0.1835], ["Ge", 0.125, 0.125, 0.1376], ["Ge", 0.375, 0.375, 0.1376], ["Ge", 0.125, 0.625, 0.1376], ["Ge", 0.375, 0.875, 0.1376], ["Ge", 0.625, 0.125, 0.1376], ["Ge", 0.875, 0.375, 0.1376], ["Ge", 0.625, 0.625, 0.1376], ["Ge", 0.875, 0.875, 0.1376], ["Ge", 0.005, 0.999, 0.0914], ["Ge", 0.2504, 0.2473, 0.0908], ["Ge", 0.9982, 0.5067, 0.0892], ["Ge", 0.2478, 0.749, 0.0899], ["Ge", 0.4993, 0.0046, 0.091], ["Ge", 0.7451, 0.2542, 0.091], ["Ge", 0.5017, 0.5041, 0.0886], ["Ge", 0.7527, 0.7424, 0.0905], ["Ge", 0.1284, 0.3785, 0.0469], ["Ge", 0.3749, 0.1271, 0.042], ["Ge", 0.1219, 0.8718, 0.0427], ["Ge", 0.3755, 0.6307, 0.0424], ["Ge", 0.6345, 0.3858, 0.0407], ["Ge", 0.8743, 0.1253, 0.0501], ["Ge", 0.625, 0.8715, 0.05], ["Ge", 0.8768, 0.6296, 0.0377], ["Ge", 0.9736, 0.275, 0.0071], ["Ge", 0.2671, 0.9769, 0.9981], ["Ge", 0.9729, 0.7853, 0.9907], ["Ge", 0.2677, 0.4826, 0.0001], ["Ge", 0.4845, 0.2795, 0.9982], ["Ge", 0.7641, 0.983, 0.0077], ["Ge", 0.4863, 0.7819, 0.9997], ["Ge", 0.7759, 0.4875, 0.9868], ["O", 0.8086, 0.7958, 0.5045], ["Ti", 0.3514, 0.2836, 0.5402], ["Al", 0.0817, 0.156, 0.8296], ["O", 0.2994, 0.4624, 0.7978], ["Al", 0.7833, 0.9173, 0.6451], ["O", 0.93, 0.961, 0.649], ["O", 0.0601, 0.4944, 0.799], ["O", 0.7253, 0.7485, 0.8736], ["Ti", 0.6563, 0.0237, 0.7063], ["O", 0.7267, 0.1189, 0.7433], ["O", 0.2569, 0.2577, 0.9291], ["O", 0.359, 0.0628, 0.6495], ["O", 0.3511, 0.4435, 0.8861], ["O", 0.9469, 0.1779, 0.8051], ["Al", 0.7357, 0.5939, 0.8829], ["O", 0.0284, 0.7369, 0.942], ["O", 0.8655, 0.8957, 0.9765], ["O", 0.659, 0.333, 0.7514], ["Ti", 0.8331, 0.2242, 0.7705], ["O", 0.8107, 0.6038, 0.5677], ["O", 0.9858, 0.8218, 0.581], ["O", 0.3817, 0.1313, 0.8756], ["Ti", 0.0156, 0.4005, 0.7441], ["O", 0.5738, 0.756, 0.9536], ["O", 0.5309, 0.1025, 0.8057], ["O", 0.4264, 0.9237, 0.5616], ["O", 0.6676, 0.0696, 0.9777], ["O", 0.1795, 0.6436, 0.7469], ["Al", 0.3768, 0.8053, 0.8184], ["O", 0.1397, 0.1352, 0.469], ["Al", 0.5839, 0.1794, 0.5465], ["O", 0.9251, 0.0198, 0.7296], ["O", 0.9135, 0.3723, 0.5847], ["O", 0.9101, 0.6027, 0.8735], ["O", 0.9573, 0.2513, 0.7237], ["O", 0.567, 0.5832, 0.8776], ["O", 0.8217, 0.988, 0.8473], ["Ti", 0.8427, 0.7619, 0.562], ["Ti", 0.3395, 0.0274, 0.5874], ["Ti", 0.5962, 0.5897, 0.6607], ["O", 0.787, 0.1829, 0.907], ["O", 0.2255, 0.5293, 0.6506], ["Al", 0.2682, 0.0178, 0.6942], ["O", 0.0369, 0.2446, 0.5416], ["Ti", 0.5607, 0.2503, 0.7995], ["Al", 0.0311, 0.6899, 0.8891], ["O", 0.0567, 0.0763, 0.5897], ["Ti", 0.9825, 0.1013, 0.6875], ["O", 0.4663, 0.1655, 0.588], ["O", 0.6997, 0.2117, 0.58], ["O", 0.9865, 0.5713, 0.6246], ["O", 0.7416, 0.5317, 0.9354], ["O", 0.5095, 0.9661, 0.7128], ["Al", 0.4737, 0.0187, 0.852], ["O", 0.1942, 0.6835, 0.574], ["Ti", 0.3134, 0.7868, 0.5552], ["Ti", 0.4422, 0.819, 0.7167], ["O", 0.1337, 0.6329, 0.4698], ["O", 0.4839, 0.2467, 0.5118], ["O", 0.9467, 0.7424, 0.7082], ["O", 0.545, 0.4805, 0.6963], ["O", 0.6491, 0.1096, 0.4939], ["O", 0.3844, 0.8877, 0.979], ["Ti", 0.5064, 0.7257, 0.9011], ["Al", 0.1005, 0.869, 0.8137], ["O", 0.0019, 0.8108, 0.8526], ["O", 0.9483, 0.3611, 0.8754], ["Ti", 0.7023, 0.4826, 0.7775], ["Al", 0.9307, 0.351, 0.5287], ["O", 0.8105, 0.2961, 0.5007], ["O", 0.02, 0.2096, 0.9576], ["O", 0.4755, 0.8534, 0.8636], ["O", 0.3918, 0.3974, 0.9819], ["Ti", 0.926, 0.4712, 0.8373], ["O", 0.1941, 0.0202, 0.9515], ["O", 0.1226, 0.7763, 0.6557], ["O", 0.8709, 0.3925, 0.7803], ["O", 0.7006, 0.0499, 0.6491], ["O", 0.6068, 0.0648, 0.8834], ["O", 0.1541, 0.6073, 0.87], ["O", 0.0223, 0.9909, 0.5092], ["Ti", 0.2267, 0.3765, 0.6663], ["Ti", 0.1255, 0.7677, 0.7183], ["Ti", 0.457, 0.504, 0.8398], ["O", 0.8729, 0.3635, 0.9756], ["Ti", 0.7363, 0.2309, 0.6353], ["O", 0.1272, 0.2956, 0.6334], ["O", 0.7672, 0.6092, 0.6574], ["Al", 0.74, 0.1102, 0.8573], ["O", 0.7477, 0.3844, 0.6412], ["O", 0.1366, 0.0169, 0.8165], ["O", 0.5252, 0.2424, 0.9418], ["Ti", 0.131, 0.6389, 0.6237], ["O", 0.4178, 0.6757, 0.5561], ["O", 0.1815, 0.3631, 0.7272], ["O", 0.9802, 0.4743, 0.5026], ["O", 0.2208, 0.7756, 0.8137], ["O", 0.9005, 0.1906, 0.6412], ["Al", 0.458, 0.5292, 0.5656], ["O", 0.1935, 0.5257, 0.9542], ["O", 0.3738, 0.3112, 0.6671], ["O", 0.2842, 0.8159, 0.4975], ["O", 0.4355, 0.2946, 0.7555], ["O", 0.5512, 0.5099, 0.7925], ["Ti", 0.0623, 0.927, 0.6155], ["O", 0.1247, 0.0363, 0.6729], ["Al", 0.9319, 0.2411, 0.9098], ["O", 0.6449, 0.6329, 0.4708], ["O", 0.5018, 0.4827, 0.5138], ["O", 0.3609, 0.4072, 0.5751], ["Al", 0.2682, 0.5631, 0.9071], ["O", 0.3707, 0.6417, 0.8333], ["Ti", 0.2108, 0.5961, 0.8065], ["O", 0.3684, 0.6769, 0.9196], ["O", 0.2152, 0.222, 0.8072], ["O", 0.7508, 0.8371, 0.5993], ["Al", 0.1047, 0.1073, 0.5345], ["O", 0.0536, 0.8593, 0.7594], ["O", 0.3625, 0.9646, 0.8131], ["Al", 0.5328, 0.3361, 0.7122], ["O", 0.494, 0.3258, 0.8456], ["O", 0.7241, 0.225, 0.8201], ["Al", 0.8608, 0.6164, 0.7031], ["O", 0.2608, 0.1324, 0.5478], ["O", 0.5804, 0.2205, 0.6744], ["Al", 0.0087, 0.2402, 0.6012], ["Al", 0.285, 0.3238, 0.7701], ["O", 0.7525, 0.8864, 0.7015], ["O", 0.4521, 0.7712, 0.7695], ["O", 0.8229, 0.8166, 0.7858], ["Al", 0.4492, 0.1906, 0.645], ["O", 0.5134, 0.7233, 0.6775], ["O", 0.2674, 0.3324, 0.4927], ["Ti", 0.8453, 0.5069, 0.6123], ["Ti", 0.3902, 0.274, 0.8991], ["Al", 0.149, 0.1514, 0.9305], ["O", 0.965, 0.4988, 0.7067], ["O", 0.054, 0.1558, 0.8848], ["Al", 0.6442, 0.1416, 0.9307], ["O", 0.2805, 0.1052, 0.7386], ["O", 0.279, 0.8633, 0.7089], ["O", 0.7569, 0.5929, 0.7439], ["O", 0.5569, 0.5432, 0.6084], ["Ti", 0.8318, 0.8338, 0.8421], ["Al", 0.2707, 0.0713, 0.7923], ["O", 0.7569, 0.5003, 0.8356], ["O", 0.2248, 0.914, 0.5928], ["Al", 0.8891, 0.8664, 0.738]]}, "structure_after_r2scan": {"lattice_angstrom": [[11.361, 0.0, 0.0], [0.0, 11.361, 0.0], [0.0, 0.0, 30.96]], "sites_fractional": [["Ge", 0.0274, 0.0107, 0.4561], ["Ge", 0.2304, 0.238, 0.4507], ["Ge", 0.0254, 0.5196, 0.4579], ["Ge", 0.2308, 0.7322, 0.4548], ["Ge", 0.5107, 0.003, 0.4769], ["Ge", 0.7287, 0.2181, 0.4636], ["Ge", 0.5311, 0.5184, 0.4643], ["Ge", 0.7378, 0.7429, 0.458], ["Ge", 0.1201, 0.3781, 0.4077], ["Ge", 0.3904, 0.1173, 0.4171], ["Ge", 0.1296, 0.8731, 0.4084], ["Ge", 0.3822, 0.6202, 0.4157], ["Ge", 0.623, 0.3663, 0.4167], ["Ge", 0.8713, 0.1165, 0.4149], ["Ge", 0.6183, 0.8879, 0.4159], ["Ge", 0.8774, 0.6258, 0.4133], ["Ge", 0.9924, 0.2472, 0.3677], ["Ge", 0.258, 0.0049, 0.3679], ["Ge", 0.9978, 0.7495, 0.3665], ["Ge", 0.2546, 0.5022, 0.3673], ["Ge", 0.4975, 0.2496, 0.3684], ["Ge", 0.7485, 0.9963, 0.3676], ["Ge", 0.5018, 0.7523, 0.3697], ["Ge", 0.7497, 0.4956, 0.37], ["Ge", 0.125, 0.125, 0.3211], ["Ge", 0.375, 0.375, 0.3211], ["Ge", 0.125, 0.625, 0.3211], ["Ge", 0.375, 0.875, 0.3211], ["Ge", 0.625, 0.125, 0.3211], ["Ge", 0.875, 0.375, 0.3211], ["Ge", 0.625, 0.625, 0.3211], ["Ge", 0.875, 0.875, 0.3211], ["Ge", 0.0, 0.0, 0.2752], ["Ge", 0.25, 0.25, 0.2752], ["Ge", 0.0, 0.5, 0.2752], ["Ge", 0.25, 0.75, 0.2752], ["Ge", 0.5, 0.0, 0.2752], ["Ge", 0.75, 0.25, 0.2752], ["Ge", 0.5, 0.5, 0.2752], ["Ge", 0.75, 0.75, 0.2752], ["Ge", 0.125, 0.375, 0.2293], ["Ge", 0.375, 0.125, 0.2293], ["Ge", 0.125, 0.875, 0.2293], ["Ge", 0.375, 0.625, 0.2293], ["Ge", 0.625, 0.375, 0.2293], ["Ge", 0.875, 0.125, 0.2293], ["Ge", 0.625, 0.875, 0.2293], ["Ge", 0.875, 0.625, 0.2293], ["Ge", 0.0, 0.25, 0.1835], ["Ge", 0.25, 0.0, 0.1835], ["Ge", 0.0, 0.75, 0.1835], ["Ge", 0.25, 0.5, 0.1835], ["Ge", 0.5, 0.25, 0.1835], ["Ge", 0.75, 0.0, 0.1835], ["Ge", 0.5, 0.75, 0.1835], ["Ge", 0.75, 0.5, 0.1835], ["Ge", 0.125, 0.125, 0.1376], ["Ge", 0.375, 0.375, 0.1376], ["Ge", 0.125, 0.625, 0.1376], ["Ge", 0.375, 0.875, 0.1376], ["Ge", 0.625, 0.125, 0.1376], ["Ge", 0.875, 0.375, 0.1376], ["Ge", 0.625, 0.625, 0.1376], ["Ge", 0.875, 0.875, 0.1376], ["Ge", 0.005, 0.9981, 0.0926], ["Ge", 0.2501, 0.247, 0.0919], ["Ge", 0.998, 0.5057, 0.0902], ["Ge", 0.2477, 0.7484, 0.0911], ["Ge", 0.4988, 0.0041, 0.092], ["Ge", 0.7461, 0.2534, 0.0922], ["Ge", 0.5015, 0.5028, 0.0898], ["Ge", 0.7525, 0.7424, 0.0919], ["Ge", 0.1265, 0.3759, 0.048], ["Ge", 0.3739, 0.126, 0.0434], ["Ge", 0.1211, 0.8703, 0.0442], ["Ge", 0.3747, 0.6291, 0.0439], ["Ge", 0.6324, 0.3825, 0.0423], ["Ge", 0.8747, 0.124, 0.0513], ["Ge", 0.6243, 0.8705, 0.0514], ["Ge", 0.8758, 0.6295, 0.0395], ["Ge", 0.9725, 0.2729, 0.0084], ["Ge", 0.2659, 0.9765, 0.0016], ["Ge", 0.9722, 0.7832, 0.9932], ["Ge", 0.2655, 0.4811, 0.003], ["Ge", 0.4822, 0.2771, 0.0012], ["Ge", 0.7632, 0.9823, 0.0102], ["Ge", 0.4846, 0.7802, 0.002], ["Ge", 0.7716, 0.4865, 0.9915], ["O", 0.7912, 0.7925, 0.5078], ["Ti", 0.3349, 0.2704, 0.5436], ["Al", 0.0721, 0.1424, 0.8307], ["O", 0.292, 0.4494, 0.8015], ["Al", 0.7663, 0.9037, 0.6479], ["O", 0.9131, 0.9467, 0.6517], ["O", 0.0506, 0.4833, 0.8016], ["O", 0.7165, 0.7363, 0.8768], ["Ti", 0.6432, 0.0037, 0.711], ["O", 0.7109, 0.1028, 0.7477], ["O", 0.2512, 0.2534, 0.9347], ["O", 0.3455, 0.0482, 0.6515], ["O", 0.3452, 0.4348, 0.8898], ["O", 0.9333, 0.1627, 0.8092], ["Al", 0.7286, 0.5823, 0.8864], ["O", 0.0228, 0.733, 0.944], ["O", 0.8647, 0.894, 0.98], ["O", 0.6529, 0.3199, 0.7532], ["Ti", 0.8224, 0.2078, 0.7722], ["O", 0.7911, 0.5927, 0.5692], ["O", 0.9659, 0.8067, 0.5836], ["O", 0.3721, 0.1198, 0.8818], ["Ti", 0.0031, 0.3874, 0.7473], ["O", 0.5683, 0.7502, 0.9555], ["O", 0.5181, 0.0919, 0.8092], ["O", 0.4114, 0.9052, 0.5666], ["O", 0.6634, 0.0673, 0.9808], ["O", 0.1698, 0.6304, 0.7496], ["Al", 0.3673, 0.7956, 0.8213], ["O", 0.1283, 0.1299, 0.4714], ["Al", 0.5677, 0.1733, 0.5479], ["O", 0.9126, 0.007, 0.7324], ["O", 0.8951, 0.3609, 0.5871], ["O", 0.9031, 0.5894, 0.8781], ["O", 0.9416, 0.2378, 0.7269], ["O", 0.5591, 0.5704, 0.8804], ["O", 0.8108, 0.9759, 0.852], ["Ti", 0.8217, 0.7505, 0.5646], ["Ti", 0.3243, 0.0124, 0.5901], ["Ti", 0.579, 0.5779, 0.6625], ["O", 0.7803, 0.1731, 0.9089], ["O", 0.2018, 0.5161, 0.6528], ["Al", 0.2523, 0.0025, 0.6952], ["O", 0.0189, 0.2332, 0.5442], ["Ti", 0.5493, 0.2389, 0.8021], ["Al", 0.0234, 0.68, 0.8916], ["O", 0.0347, 0.0631, 0.5916], ["Ti", 0.9663, 0.086, 0.6888], ["O", 0.4494, 0.1543, 0.5896], ["O", 0.681, 0.2018, 0.5828], ["O", 0.9621, 0.5607, 0.628], ["O", 0.7319, 0.5274, 0.9402], ["O", 0.4943, 0.9511, 0.7166], ["Al", 0.4622, 0.0093, 0.8557], ["O", 0.1757, 0.6711, 0.5758], ["Ti", 0.2982, 0.7721, 0.5578], ["Ti", 0.4264, 0.805, 0.7189], ["O", 0.1278, 0.6281, 0.473], ["O", 0.4663, 0.2396, 0.5139], ["O", 0.9327, 0.7275, 0.7105], ["O", 0.5278, 0.4697, 0.6987], ["O", 0.6397, 0.1108, 0.4955], ["O", 0.3826, 0.8864, 0.9828], ["Ti", 0.5015, 0.7154, 0.9032], ["Al", 0.0896, 0.855, 0.8149], ["O", 0.992, 0.7982, 0.8543], ["O", 0.9446, 0.3487, 0.8781], ["Ti", 0.6984, 0.467, 0.7813], ["Al", 0.9193, 0.3458, 0.531], ["O", 0.796, 0.3, 0.5028], ["O", 0.0125, 0.204, 0.9586], ["O", 0.4681, 0.8433, 0.8661], ["O", 0.3906, 0.3961, 0.9866], ["Ti", 0.9197, 0.4598, 0.8405], ["O", 0.1873, 0.0159, 0.9559], ["O", 0.1061, 0.7592, 0.6574], ["O", 0.8624, 0.3773, 0.7843], ["O", 0.6836, 0.0361, 0.6542], ["O", 0.5973, 0.0567, 0.8865], ["O", 0.1467, 0.5969, 0.8727], ["O", 0.0129, 0.9797, 0.5104], ["Ti", 0.2018, 0.3624, 0.6687], ["Ti", 0.1127, 0.7516, 0.7196], ["Ti", 0.4482, 0.4916, 0.8424], ["O", 0.8694, 0.3646, 0.9813], ["Ti", 0.7166, 0.218, 0.6384], ["O", 0.0998, 0.2792, 0.6378], ["O", 0.7487, 0.5947, 0.661], ["Al", 0.7296, 0.0999, 0.8594], ["O", 0.7337, 0.3704, 0.646], ["O", 0.124, 0.0034, 0.8167], ["O", 0.519, 0.2368, 0.9449], ["Ti", 0.11, 0.6242, 0.6246], ["O", 0.4005, 0.6591, 0.5576], ["O", 0.1681, 0.3507, 0.7309], ["O", 0.9776, 0.4682, 0.5066], ["O", 0.2117, 0.7638, 0.8164], ["O", 0.8798, 0.1754, 0.6438], ["Al", 0.4508, 0.5158, 0.5662], ["O", 0.1894, 0.5224, 0.9574], ["O", 0.3443, 0.2958, 0.6658], ["O", 0.2719, 0.8103, 0.5008], ["O", 0.426, 0.2837, 0.7571], ["O", 0.546, 0.4901, 0.796], ["Ti", 0.0444, 0.9138, 0.6167], ["O", 0.1084, 0.0187, 0.6745], ["Al", 0.9273, 0.2246, 0.9098], ["O", 0.6332, 0.6342, 0.4692], ["O", 0.5099, 0.4744, 0.5162], ["O", 0.3517, 0.3971, 0.5762], ["Al", 0.2624, 0.5558, 0.9094], ["O", 0.3622, 0.6306, 0.8361], ["Ti", 0.2027, 0.5851, 0.8088], ["O", 0.3633, 0.6686, 0.9224], ["O", 0.2066, 0.2082, 0.8088], ["O", 0.7302, 0.8218, 0.6032], ["Al", 0.0895, 0.0971, 0.5369], ["O", 0.0414, 0.8428, 0.7611], ["O", 0.3494, 0.9551, 0.8176], ["Al", 0.5285, 0.3264, 0.7155], ["O", 0.4815, 0.3123, 0.8484], ["O", 0.7112, 0.2154, 0.8227], ["Al", 0.8477, 0.6013, 0.7049], ["O", 0.2431, 0.1188, 0.5517], ["O", 0.5607, 0.2145, 0.6756], ["Al", 0.9856, 0.2267, 0.6032], ["Al", 0.2757, 0.3137, 0.7724], ["O", 0.7395, 0.8696, 0.7047], ["O", 0.4403, 0.7603, 0.7721], ["O", 0.8119, 0.8077, 0.7887], ["Al", 0.4302, 0.1804, 0.6465], ["O", 0.4966, 0.7112, 0.6788], ["O", 0.2503, 0.3232, 0.4971], ["Ti", 0.8231, 0.4942, 0.614], ["Ti", 0.3825, 0.2649, 0.9029], ["Al", 0.1447, 0.1455, 0.9327], ["O", 0.953, 0.485, 0.7097], ["O", 0.0517, 0.1428, 0.8865], ["Al", 0.6373, 0.1349, 0.9331], ["O", 0.2679, 0.0882, 0.7397], ["O", 0.2639, 0.8488, 0.7107], ["O", 0.7507, 0.5791, 0.7482], ["O", 0.5475, 0.5289, 0.6097], ["Ti", 0.8217, 0.8223, 0.845], ["Al", 0.2592, 0.0575, 0.7932], ["O", 0.7511, 0.4882, 0.8395], ["O", 0.2069, 0.9015, 0.5957], ["Al", 0.8781, 0.8522, 0.7401]]}, "definitions": "The barrier for holes is the channel's valence edge less the insulator's, and that for electrons is the insulator's conduction edge less the channel's. By our own rule, the glass's valence edge passes over one filled level for every 20 anions, which in oxides usually puts it 0.2 to 0.7 eV under the highest, and with nitrogen can put it further. Its conduction edge passes over up to as many empty levels that are spread over fewer than ten atoms.", "run_times": ["r²SCAN and HSE06 on the channel's crystal in our DFT code (8 atoms): 44 s on 16 vCPUs (Intel Xeon).", "melt, quench and vibrations of the glass with PET-MAD, 6 runs (110 atoms): 818 to 1,363 s each on 4 vCPUs (Intel Xeon).", "r²SCAN relaxation of the glass in our DFT code, 6 runs (110 atoms): 114 to 442 s each on 16 vCPUs (AMD EPYC, Intel Xeon).", "levels of the glass in our DFT code, once with HSE06 and twice with dielectric-dependent PBE0, 6 runs (110 atoms): 258 to 387 s each on 16 vCPUs (AMD EPYC, Intel Xeon).", "melt and quench of the insulator on the channel with PET-MAD, 10 runs (236 atoms): 749 to 1,516 s each on 16 vCPUs (AMD EPYC, Intel Xeon).", "r²SCAN relaxation of the stack in our DFT code, 10 runs (236 atoms): 211 to 772 s each on 16 vCPUs (AMD EPYC, Intel Xeon)."]}